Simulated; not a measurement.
{"formula": "TlSe", "space_group": "I4/mcm", "property": "relaxed structure and ground state", "method": {"name": "PBE+D3", "program": "dft", "in_general": "The crystal is relaxed with density functional theory in a plane-wave PAW code, using PBE+D3, with spin. That is PBE, a GGA functional, with the D3(BJ) correction for dispersion forces. DFT starts from a learned potential's guess (PET-MAD or PET-OMat) where that lies near the starting structure, and from the starting structure too where the guess goes far. A few collinear magnetic orders are tried wherever a moment survives, and the relaxation keeps the starting symmetry unless such an order lowers it. All this is at 0 K, for perfectly ordered crystals, without zero-point energy, spin–orbit coupling or a Hubbard U."}, "structure": {"cell": {"a": 8.007, "c": 7.037}, "sites": [["Tl", "4a", 0, 0, 0.25], ["Tl", "4b", 0, 0.5, 0.25], ["Se", "8h", 0.1829, 0.6829, 0]], "relaxed_in": "PBE+D3", "starting_structure": "a measured one from the Crystallography Open Database", "before_relaxation": {"space_group": "I4/mcm", "cell": {"a": 8.02, "c": 6.971}, "sites": [["Tl", "4a", 0, 0, 0.25], ["Tl", "4b", 0, 0.5, 0.25], ["Se", "8h", 0.1784, 0.6784, 0]]}}, "values": {"volume_Å3_per_atom": 28.2, "density_g_per_cm3": 8.34, "formation_energy_eV_per_atom": -0.268, "band_gap_eV": 0.0, "magnetic_order": "none"}, "measured": ["Measured at an unlisted temperature: a = 8.020 Å and c = 6.971 Å (Bradtmöller et al., Zeitschrift für anorganische und allgemeine Chemie 620, 1073, 1994; COD 1523293). The relaxed volume is 0.6% larger. In the measured cell, the relaxed fractional coordinates put every atom within 0.06 Å of its measured place."], "notes_on_the_results": {"notes": ["Relaxed TlSe: space group I4/mcm, 8 atoms in the primitive cell, 28.20 Å³ per atom, 8.34 g/cm³", "Neighbours: Tl1 has 8 Se at 3.42 Å and 2 Tl at 3.52 Å. Tl2 has 4 Se at 2.72 Å [TlSe₄ tetrahedron, angles 99 to 115°]. Se has 6 Tl (2 at 2.72 and 4 at 3.42 Å, the nearest two 81° apart).", "Formation energy: −0.268 eV per atom, from hcp Tl (space group P6_3/mmc) and trigonal Se (space group P3_121).", "Magnetism: no moments survive from a start with parallel spins.", "Band gap (PBE+D3): none, as the valence and conduction bands overlap, by at least 0.18 eV. The density of states at the Fermi level, averaged over about 0.1 eV, is 0.04 per eV per atom."]}, "run_times": {"this_calculation": ["PBE+D3 single point, 3 runs (8 atoms): from 14 s (192 k-points, light settings) to 24 s (45 k-points, spin-polarised) on 4 vCPUs (Intel Xeon), summing to 60 s.", "PBE+D3 relaxation, 3 runs (8 atoms): from 24 s (192 k-points, 4 steps) to 28 s (72 k-points, 8 steps) on 4 vCPUs (Intel Xeon), summing to 79 s.", "PBE+D3 single point with band energies, 2 runs (8 atoms, 192 k-points): 15 s (bands at 9 k-points) and 19 s (bands at 106 k-points) on 4 vCPUs (Intel Xeon).", "PBE+D3 single point with band energies (8 atoms, 192 k-points, bands at 351 k-points): 9 s on 16 vCPUs (AMD EPYC).", "s-dftd3, D3 dispersion energies at several volumes (8 atoms): 1 s on 4 vCPUs (AMD EPYC).", "Together these used 14 vCPU-minutes."]}}